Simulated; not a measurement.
{"formula": "KLi2CeBr6", "space_group": "R3", "property": "effective masses", "method": {"name": "r²SCAN+U without spin–orbit coupling or phonons, as the bare bands' conductivity masses, averaged over each edge's carriers at 300 K", "program": "The DFT code and BoltzTraP2 26.3.1"}, "notes": ["A carrier's mass is the harmonic mean over directions.", "The distance to the next band is the least at one k-point, among the states within 0.1 eV of the edge.", "A density-of-states mass is that of one band with both spins which would hold as many carriers.", "The moments are held in their order, which a real crystal may have lost at 300 K. Another order, even of nearly the same energy, can halve or double a heavy mass.", "Values are capped at 50 mₑ. A heavier mass is only rough, and the interpolation's noise can make it far too light.", "These masses can depend strongly on the U, and with the same U two codes differed by a quarter in one of our tests. Real carriers in such a crystal may hop as small polarons, which are left out.", "Coordinates of k are in the reciprocal axes of the conventional cell.", "The remaining notes are on the crystal's structure and ground state.", "In our tests on UO₂, CeO₂ and CeF₃, the gap in r²SCAN+U was about 1 to 3 eV too narrow (against the measured gaps in Chen and Kaltsoyannis, J. Phys. Chem. C 126, 11426, 2022; Lukens et al., Chemical Science, 2023; and Itoh et al., Journal of Luminescence, 2009).", "r²SCAN+U can choose the wrong magnetic order, or give one to a crystal that really has none."], "caution": "Some of these results are doubtful; see the notes after them.", "values": {"electron_mass_mₑ": "over 50", "electron_masses_by_direction_mₑ": {"in the ab plane": "over 50", "along c": "over 50"}, "electron_density_of_states_mass_mₑ": 39, "effective_density_of_conduction_states_at_300_K_per_cm3": 6.1e+21, "conduction_bottom_at": "near k = (0.5, −0.33, 0.67)", "distance_to_the_next_conduction_band_of_its_spin_eV": 0.0, "distance_to_the_conduction_bottom_of_the_other_spin_eV": 0.85, "hole_mass_mₑ": "over 50", "hole_masses_by_direction_mₑ": {"in the ab plane": "over 50", "along c": "over 50"}, "hole_density_of_states_mass_mₑ": 24, "effective_density_of_valence_states_at_300_K_per_cm3": 3e+21, "valence_top_at": "zone-boundary point k = (0.5, 0, 0.5)", "distance_to_the_next_valence_band_of_its_spin_eV": 1.23, "distance_to_the_valence_top_of_the_other_spin_eV": 1.23}, "structure": {"cell": {"a": 7.338, "c": 19.649}, "sites": [["K", "3a", 0, 0, 0], ["Li", "3a", 0, 0, 0.2108], ["Li", "3a", 0, 0, 0.7172], ["Ce", "3a", 0, 0, 0.5184], ["Br", "9b", 0.0003, 0.3628, 0.4548], ["Br", "9b", 0.0827, 0.7437, 0.2848]], "relaxed_in": "r²SCAN+U (U = 1 eV on Ce)", "starting_structure": "a calculated one from the Alexandria database"}, "ground_state": {"method": "r²SCAN+U", "program": "dft", "energy_above_hull_meV_per_atom": 45, "magnetic_order": "ferromagnetic", "kind_of_order_is_decided_in_this_method": false}, "notes_on_the_results": {"notes": ["Electrons, whose edge lies at a point near k = (0.5, −0.33, 0.67): 510 mₑ in the ab plane and 1700 along c, with a harmonic mean of 660. Their density-of-states mass, that of one band with both spins which would hold as many carriers as all their valleys do, is 38.9 mₑ. At the edge's own wavevector, the next band of its spin lies 0.01 eV higher. Among the states within 0.1 eV of the edge, that vertical distance falls to zero. The other spin's edge lies about 0.85 eV higher.", "The valence band comes within 0.02 eV of its top at a point near k = (0.5, −0.33, 0.67) too.", "Holes, whose edge lies at the zone-boundary point k = (0.5, 0, 0.5): 1900 mₑ in the ab plane and over 100000 along c, with a harmonic mean of 2800. Their band comes within 0.02 eV of that edge at a point near k = (0.5, −0.33, 0.67), where the gap counts as direct. Their density-of-states mass, that of one band with both spins which would hold as many carriers as all their valleys do, is 24.1 mₑ. At the edge's own wavevector, the next band of its spin lies 1.25 eV lower. Among the states within 0.1 eV of the edge, that vertical distance falls to about 1.23 eV. The other spin's edge lies about 1.23 eV lower.", "HSE06 puts the conduction bottom at zone-boundary point k = (0.5, 0, 0.5), so the electrons' masses may differ from these.", "The gap of these bands, 2.14 eV, is well under HSE06's, 4.84, so their edges may be other states than the real ones, or have other shapes.", "The conduction band may be cerium's 4f, which r²SCAN misplaces.", "A check of the slopes at some points suggests that the interpolation makes the electrons about 9% too heavy.", "The remaining notes are on the crystal's structure and ground state.", "The magnetic order is undecided, since the lowest states are too close to rank with confidence. The spins lie 7.3 Å or more apart and hardly couple, so they would be paramagnetic at all but the lowest temperatures."], "on_the_method": {"known_error": "We have no test on magnets or on bands as narrow as its electrons' and holes', whose masses depend strongly on the functional and the U, and whose real carriers often hop as small polarons."}}, "run_times": {"this_property": ["r²SCAN+U single point with band energies, 5 runs (10 atoms, 128 k-points, spin-polarised): from 32 s (bands at 2 k-points) to 2.0 min (bands at 320 k-points) on 16 vCPUs (Intel Xeon), summing to 5.9 min.", "BoltzTraP2, band interpolation and Boltzmann transport (10 atoms, 4 bands, 40 irreducible k-points): 3 s on 4 vCPUs (AMD EPYC).", "Together these used 95 vCPU-minutes."]}}